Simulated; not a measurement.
{"formula": "C12H10CuN2O6", "space_group": "Cc", "property": "magnetic ordering temperature, exchange couplings and magnons", "method": {"name": "r²SCAN+rVV10 fit to collinear orders' energies, with a classical Monte Carlo", "program": "The DFT code and UppASD 6.0.2", "known_error": "Our tests had too few crystals with such spins to give its error."}, "notes": ["These values belong to the calculated collinear order, which may well not be the real one, and another order would have others.", "The couplings are from the energies of collinear orders, with the relaxed crystal held. 14 runs were made, in cells of up to 124 atoms. The k-meshes have 9 to 18 points.", "This fit gave KCuF₃ five times its measured temperature, so with spins on Cu its temperatures may be far too high.", "The Curie–Weiss temperature is much rougher than an ordering temperature, and can have the wrong sign where couplings compete.", "A coupling's neighbours are the number of such pairs that an atom of its first site has, on average.", "With the same couplings, quantum spins S would have mean-field and Curie–Weiss temperatures (S + 1)/S times as large as these classical ones.", "The remaining notes are on the crystal's structure and ground state.", "r²SCAN binds monovalent Cu in oxides too weakly against divalent Cu and the metal, by about 0.1 eV for each Cu atom in our test against measurement. So it makes Cu₂O unstable against CuO and Cu, though the real one is stable.", "Without a U, the gap in r²SCAN+rVV10 of a compound with moments on an open d shell can be several times too narrow.", "r²SCAN+rVV10 can choose the wrong magnetic order, or give one to a crystal that really has none."], "caution": "Some of these results are doubtful; see the notes after them.", "values": {"neel_temperature_K": null, "mean_field_temperature_K": 86, "curie_weiss_temperature_K": -86, "model_keeps_the_order": true, "magnon_bandwidth_meV": 44, "fastest_magnon_speed_km_per_s": 41, "mean_spins_with_what_they_induce_μB": {"Cu": 1.0}, "chief_couplings": [{"pair": "Cu–Cu", "distance_Å": 6.15, "neighbours": 2, "spins": "opposed", "J_meV": -11.1}]}, "structure": {"cell": {"a": 11.277, "b": 8.283, "c": 12.259, "beta": 94.66}, "sites": [["N", "4a", 0, 0.0162, 0], ["N", "4a", 0.0096, 0.0227, 0.3213], ["H", "4a", 0.0412, 0.318, 0.0558], ["H", "4a", 0.1274, 0.4147, 0.5437], ["H", "4a", 0.1358, 0.2092, 0.7311], ["H", "4a", 0.2088, 0.1743, 0.2424], ["H", "4a", 0.1924, 0.1522, 0.4954], ["H", "4a", 0.2198, 0.4844, 0.7182], ["H", "4a", 0.2397, 0.1197, 0.1237], ["H", "4a", 0.3372, 0.134, 0.4476], ["H", "4a", 0.3048, 0.2991, 0.5314], ["H", "4a", 0.3549, 0.1078, 0.9115], ["Cu", "4a", 0.0147, 0.0283, 0.1616], ["C", "4a", 0.0336, 0.0807, 0.9053], ["C", "4a", 0.0814, 0.3509, 0.9818], ["C", "4a", 0.0827, 0.2417, 0.895], ["C", "4a", 0.1304, 0.4964, 0.4752], ["C", "4a", 0.1309, 0.2927, 0.7988], ["C", "4a", 0.181, 0.4497, 0.3801], ["C", "4a", 0.1787, 0.4454, 0.7907], ["C", "4a", 0.2685, 0.2177, 0.4675], ["C", "4a", 0.3938, 0.2808, 0.0571], ["C", "4a", 0.4151, 0.2152, 0.789], ["C", "4a", 0.4507, 0.3698, 0.973], ["C", "4a", 0.4574, 0.3449, 0.8626], ["O", "4a", 0.1795, 0.1132, 0.178], ["O", "4a", 0.2359, 0.3053, 0.3689], ["O", "4a", 0.341, 0.1497, 0.0337], ["O", "4a", 0.3645, 0.0897, 0.8305], ["O", "4a", 0.3992, 0.3466, 0.151], ["O", "4a", 0.4266, 0.227, 0.6902]], "relaxed_in": "r²SCAN+rVV10", "starting_structure": "a measured one from the Crystallography Open Database"}, "ground_state": {"method": "r²SCAN+rVV10", "program": "dft", "energy_above_hull_meV_per_atom": 211, "magnetic_order": "antiferromagnetic"}, "notes_on_the_results": {"notes": ["They are fitted to E = −Σ J e·e over pairs of unit vectors, so a positive J favours parallel spins. There are 6 couplings, out to 9.2 Å, which take in those of longer bonds. Of the couplings, 5 are too small to tell from none, and taken as none. The fit misses the energies by 0.07 meV per spin, where those energies span 22 meV per spin.", "All of one atom's couplings add up to: Cu +22.1 meV. In such a sum each counts as positive where it favours this order. In the model, parallel spins lie 22 meV per spin above this order, with the structure held.", "In the model this order is stable against every small turn, so no spiral, canting or other order lies lower.", "In a classical Monte Carlo (UppASD) it orders at 2.7 K, against 86 K in mean field. Its couplings of over a twentieth of the strongest join the spins only into chains. The Monte Carlo's figure then rests on what little holds the order together, and on the shape of the sample that was simulated, so it isn't given as a value. Whether and where the real crystal orders would also depend on quantum fluctuations and on the anisotropy, which is left out.", "The magnons are from linear spin-wave theory without anisotropy. The long waves' speed in the slowest direction couldn't be settled.", "The remaining notes are on the crystal's structure and ground state.", "Its volume ends 5% smaller than in the measured structure from which it began. The calculation leaves out thermal and zero-point expansion."]}, "run_times": {"this_property": ["r²SCAN+rVV10 single point, 14 runs (spin-polarised): from 26 s (62 atoms, 18 k-points) to 73 s (124 atoms, 12 k-points) on 16 vCPUs (AMD EPYC), summing to 12 min.", "UppASD, classical Heisenberg Monte Carlo temperature scan with the model's ground state and spin waves (2 spins and 2 couplings per cell, supercells of some thousands of spins): 26 s on 16 vCPUs (AMD EPYC).", "Together these used 3.2 vCPU-hours."]}}